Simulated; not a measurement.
{"formula": "Na3Ca(CO3)(PO4)", "space_group": "P2_1/m", "property": "effective masses", "method": {"name": "r²SCAN without spin–orbit coupling or phonons, as the bare bands' conductivity masses, averaged over each edge's carriers at 300 K", "program": "The DFT code and BoltzTraP2 26.3.1", "known_error": "We have no test on bands as narrow as its holes', whose masses depend strongly on the functional, and whose real carriers often hop as small polarons, while in our tests the electrons' masses of 12 semiconductors were 8% off HSE06's."}, "notes": ["A carrier's mass is the harmonic mean over directions.", "The distance to the next band is the least at one k-point, among the states within 0.1 eV of the edge.", "Values are capped at 50 mₑ. A heavier mass is only rough, and the interpolation's noise can make it far too light.", "Coordinates of k are in the reciprocal axes of the conventional cell.", "The remaining notes are on the crystal's structure and ground state.", "The gap in r²SCAN is typically 20 to 30% too narrow, by our tests."], "caution": "The crystal's structure or ground state is in some doubt; see the notes after the results.", "structure": {"cell": {"a": 5.075, "b": 6.999, "c": 9.154, "beta": 90.54}, "sites": [["Na", "2e", 0.2394, 0.25, 0.4165], ["Na", "4f", 0.2405, 0.5018, 0.7503], ["Ca", "2e", 0.7665, 0.25, 0.8681], ["C", "2e", 0.7413, 0.25, 0.5611], ["P", "2e", 0.311, 0.25, 0.0965], ["O", "2e", 0.2234, 0.25, 0.9335], ["O", "2e", 0.5282, 0.25, 0.637], ["O", "2e", 0.6155, 0.25, 0.0994], ["O", "2e", 0.7286, 0.25, 0.4209], ["O", "2e", 0.9678, 0.25, 0.6266], ["O", "4f", 0.2113, 0.0724, 0.1789]], "relaxed_in": "r²SCAN", "starting_structure": "a calculated one from the Materials Project"}, "values": {"electron_mass_mₑ": 0.65, "electron_masses_by_direction_mₑ": {"at 4° from the normal to the ab plane": 0.75, "across that direction": 0.61}, "electron_density_of_states_mass_mₑ": 0.64, "effective_density_of_conduction_states_at_300_K_per_cm3": 1.3e+19, "conduction_bottom_at": "Γ", "distance_to_the_next_conduction_band_eV": 1.21, "hole_mass_mₑ": 6.9, "hole_masses_by_direction_mₑ": {"along a": 2.5, "along b": "over 50", "normal to the ab plane": "over 50"}, "hole_density_of_states_mass_mₑ": 11, "effective_density_of_valence_states_at_300_K_per_cm3": 9.4e+20, "valence_top_at": "zone-boundary point k = (0, 0, 0.5)", "distance_to_the_next_valence_band_eV": 0.0}, "ground_state": {"method": "r²SCAN", "program": "dft", "energy_above_hull_meV_per_atom": 0, "magnetic_order": "none"}, "notes_on_the_results": {"notes": ["Holes, whose edge lies at the zone-boundary point k = (0, 0, 0.5): 2.47 mₑ along a, 53 along b and 81 normal to the ab plane, with a harmonic mean of 6.89. Their density-of-states mass, with all bands and valleys, is 11.2 mₑ. At the edge's own wavevector, the next band lies 0.07 eV lower. Among the states within 0.1 eV of the edge, that vertical distance falls to zero.", "The remaining notes are on the crystal's structure and ground state.", "Learned potentials relaxed some other structures of this formula and put them higher, and DFT didn't calculate them, so one may still be lower."]}, "run_times": {"this_property": ["r²SCAN single point with band energies, 5 runs (26 atoms, 36 k-points): from 20 s (bands at 320 k-points) to 52 s (bands at 156 k-points) on 16 vCPUs (Intel Xeon), summing to 2.7 min.", "BoltzTraP2, band interpolation and Boltzmann transport (26 atoms, 6 bands, 316 irreducible k-points): 4 s on 4 vCPUs (AMD EPYC).", "Together these used 44 vCPU-minutes."]}}